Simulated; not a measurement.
{"formula": "BiMg2O2(PO4)", "space_group": "Pnma", "property": "orbital make-up of the electronic states", "method": {"name": "r²SCAN, with Löwdin's projections of the states", "program": "our DFT code", "known_error": "In our tests on 61 crystals, our DFT code and VASP agreed within 0.05 eV on a centre and 1 point on a share nine times in ten, but another choice of orbitals often changes a share by 10 to 60% of itself, and typically moves a centre by 0.1 eV, or by 0.3 for an early metal's d and 0.7 for a metal's p."}, "notes": ["Our DFT code projects the states on free atoms' orbitals, made orthogonal by Löwdin's method, and our own script averages over energy, so counts and shares are approximate.", "A shell's centre is the mean energy of the middle 80% of its filled states, over all its element's atoms, and its marks are the means around their 10% and 90% points. Its count includes its share of the bonds, so a formally empty shell has one too.", "What a shell has below the lowest energy that is counted, as in the 2s bands of N, O and F, is left out, so its count can be short.", "Energies are from the valence-band top, and states are counted down to −12 eV, or −17 for Bi 6s. A shell may have gaps between its marks, so its centre is a mean and needn't be a level. Weight in a distant band can pull a mark far out, and the centre too.", "The shares of the highest filled and the lowest empty state are means over any states that are degenerate with them. Those within 0.3 eV can differ, since a flatter band nearby can outweigh that state.", "The rest of the states lies in shells that aren't named, such as most elements' outer s, or in no orbital, as between the atoms. Most metals' empty p shells aren't projected on, so their neighbours' counts and shares take in part of that weight.", "These states are calculated without spin–orbit coupling, which would split Bi 6p.", "The remaining notes are on the crystal's structure and ground state.", "With spin–orbit coupling a gap in r²SCAN is usually too narrow, so it needn't be nearer the real one than the gap without."], "caution": "The crystal's structure or ground state is in some doubt; see the notes after the results.", "values": {"filled_shells": {"Bi 6s": {"electrons_per_atom": 1.7, "centre_eV": -7.7, "lower_mark_eV": -9.5, "upper_mark_eV": -0.8}, "Bi 6p": {"electrons_per_atom": 1.4, "centre_eV": -2.82, "lower_mark_eV": -4.4, "upper_mark_eV": -0.5}, "P 3p": {"electrons_per_atom": 1.0, "centre_eV": -5.16, "lower_mark_eV": -5.9, "upper_mark_eV": -2.7}, "O 2p": {"electrons_per_atom": 5.2, "centre_eV": -2.52, "lower_mark_eV": -6.0, "upper_mark_eV": -0.5}}, "shares_within_0.3_eV_of_the_valence_band_top_percent": {"O 2p": 81, "Bi 6s": 9, "Bi 6p": 8, "the rest": 2}, "shares_within_0.3_eV_of_the_conduction_band_bottom_percent": {"Bi 6p": 68, "O 2p": 7, "Bi 6s": 1, "the rest": 23}, "shares_of_the_highest_filled_state_percent": {"O 2p": 76, "Bi 6s": 13, "Bi 6p": 10, "the rest": 2}, "shares_of_the_lowest_empty_state_percent": {"Bi 6p": 68, "O 2p": 5, "Bi 6s": 1, "the rest": 26}}, "structure": {"cell": {"a": 11.901, "b": 5.286, "c": 7.808}, "sites": [["Bi", "4c", 0.0971, 0.25, 0.0088], ["Mg", "4c", 0.4011, 0.25, 0.1906], ["Mg", "4c", 0.4058, 0.25, 0.7984], ["P", "4c", 0.1983, 0.25, 0.4823], ["O", "4c", 0.2551, 0.25, 0.3068], ["O", "4c", 0.284, 0.25, 0.6274], ["O", "8d", 0.0045, 0.5019, 0.8281], ["O", "8d", 0.1245, 0.0077, 0.4946]], "relaxed_in": "r²SCAN", "starting_structure": "a calculated one from the Materials Project"}, "ground_state": {"method": "r²SCAN", "program": "our DFT code", "energy_above_hull_meV_per_atom": 0, "magnetic_order": "none"}, "notes_on_the_results": {"notes": ["The remaining notes are on the crystal's structure and ground state.", "The ground state's band edges weren't searched for again with spin–orbit coupling, so its gap with that may be too wide.", "Without spin–orbit coupling, a wide gap in r²SCAN of an oxide of Bi is typically within about 10% of the measured edge of absorption."]}, "run_times": {"this_property": ["Our DFT code, r²SCAN single point with density of states (40 atoms, 60 k-points, 385-point k-mesh for the density of states): 71 s on 16 vCPUs (AMD EPYC)."]}}